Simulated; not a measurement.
{"film": "amorphous InGaZnO₄ of low density (5.24 g/cm³)", "defect": "one added F", "series": "Added F atoms in amorphous InGaZnO₄ of low density (5.24 g/cm³), from site to site", "method": "Plane-wave PAW DFT in our DFT code, at the one k-point (¼, ¼, ¼) and at the film's own fixed lattice. r²SCAN found the structures, with the middle of a smooth cutoff at 330 eV in the searches and then at 540 eV. HSE06, DD-PBE0 and HISS are single points at those structures, at 510 eV. DD-PBE0 has 1/ε∞ = 0.307 of exact exchange, by the film's calculated ε∞, and HISS is a double range-separated hybrid. An even number of electrons was relaxed without spin, and then tested for a lower magnetic state in r²SCAN, but not in the hybrids. \"HSE06, relaxed\" is no single point, but has each structure converged again in HSE06. At each charge DFT relaxed starting structures about the site. Where a first round of those gave a form of the wanted sort, with an even number of electrons, a learned potential proposed more. The lowest form of that sort was taken, which needn't be the lowest in the cell. Where hops were searched, it then settled, step by step, into any lower minimum that it reaches with its charge kept, either over less than 0.2 eV or, if that minimum is no hop away, by a way no higher than its lowest hop. The film wasn't annealed about it. Only the ion F⁻ was searched, between the film's atoms or in the place of an O that it pushes out. The first starts lay within about 3.5 Å of the chosen O, and were followed wherever they relaxed to. A formation energy has the Fermi level at the same method's conduction edge, counts F from ½F₂ at rest, and has Kumagai and Oba's correction for a charge's images. The edges are from a 2×2×2 mesh through Γ. Electrons that spread over more than a quarter of the atoms are the band's, and give no value. Atoms' charges and spins, lengths and harmonic wavenumbers are r²SCAN's, the last with all but the defect's own atoms held. A free energy adds the ideal gases, those atoms' modes and an O₂'s spin states, less the chosen O's three modes for each O of the film that those atoms include or replace, and no other change in the film's vibrations or edges. To see whether the glass itself had relaxed, each of r²SCAN's forms was undone and relaxed, which can miss a gain. A form one hop away wasn't, and may include one. It's the end of a hop that was recorded, and others may end lower. In, Ga and Zn count as bonded to O, F or N within 2.65, 2.35 and 2.5 Å, and to Cl within 0.35 more. Two anions are bonded within 2.1 Å, or 2.3 with Cl. A metal's count of O leaves out an added O₂. Its bond to O is broken or made if it passes that length by 0.15 Å on both sides. Coordinates are in Å from the middle of the defect's anions, or from the O that has most of a lone hole, as are a form's distances to the chosen site and to other forms. The film's change leaves out any atom that is added or taken out, with its bonds.", "film's_making": "The film is modelled by 8 cubic, periodic and stoichiometric cells of 168 atoms, with no surface and no hydrogen of their own. A learned potential cooled each from a melt, at 10 K/ps from 1,900 to 700 K, in a swollen box that it then released, which left it less dense, with wider voids. r²SCAN relaxed the cells to zero pressure, though a cube keeps a shear stress of about 1 GPa, and aged them: it put a vacancy (neutral, and +2) or a proton at each O, or a hydride beside each metal atom, relaxed, undid that and relaxed again, and kept any form that was over 0.04 eV lower with no O–O or metal–metal bond. A wider search can still find lower ones. A sputtered or ALD film isn't made so, and its structure may differ.", "known_errors": "At 30 sites of ten such defects in three compositions, r²SCAN's search was repeated with up to twice the starts and other random shakes. Of their 55 forms, 51 kept their energy within 0.05 eV. The other four differed by 0.3 to 0.5 eV (20 to 35% of r²SCAN's mean gap), two each way, so a search can miss a lower form. In cells four times as large, relaxed again in r²SCAN at the lower cutoff and with no new search, 55 formation energies moved by 0.13 eV, and 39 levels by 0.12 (root mean squares; both about 9% of that gap). Those of charged added O, of two holes and of two trapped electrons moved by up to 0.5. At the same structures, 16 r²SCAN levels differed in VASP by 0.04 eV, and 47 formation energies by 0.08 (root mean squares; 3 and 6% of that gap).", "lab_check": "No energy or level of this defect in an amorphous film was compared with a measurement, so those and their trends with composition are unchecked. In crystals, the enthalpies of making ZnF₂ and GaF₃ from their metals' oxides and F₂, with O₂ given off, were compared with measured ones, at 298 K and with r²SCAN's harmonic modes. HSE06's were 2.5% off (0.05 eV for each F; a root mean square), within our bar of 0.2 eV, r²SCAN's and DD-PBE0's 3%, and HISS's 6%. HSE06's gap of amorphous InGaZnO₄ is 21% under measured ones, and DD-PBE0's and HISS's are 8 to 9% over.", "cell": {"atoms": "In24 Ga24 Zn24 O96", "side_Å": 13.47, "film's_density_g/cm³": 5.24}, "site": "cell 3, site 140, an O that was chosen at random, apart from its cell's others", "cell's_gap_eV": {"r²SCAN": 1.25, "HSE06": 2.36, "DD-PBE0": 3.6, "HISS": 3.22, "HSE06, relaxed": 2.39}, "calculated_static_permittivity_in_the_correction": 10.0, "charges": [{"charge": "−1", "starting_structures": "45", "it_is": "a fluoride ion", "its_anions": [{"atom": "F", "its_metals_(and_how_many_O_each_has)": "In at 2.16 Å (5 O), In at 2.18 Å (5 O)", "Bader_charge_e": -0.8}], "from_the_chosen_site_Å": 4.0, "film's_change": {"furthest_move": "O by 0.93 Å", "move_over_0.5_Å": "2 O", "bonds_broken": "2 Ga–O", "bonds_made": "1 Ga–O and 1 Zn–O"}, "atoms_within_3.5_Å_xyz": "F 0.00 0.00 0.00; In 1.82 -0.94 -0.70; In -0.01 1.73 -1.33; O 0.89 -0.40 -2.57; O 0.12 2.72 0.51; In 1.41 1.65 1.77; O 2.73 0.26 0.76; O 1.34 -2.50 0.52; O -1.97 1.13 -1.82; Zn 0.70 -1.80 2.22; O 2.19 1.51 -1.50; O 1.09 -0.10 2.90; Zn -2.57 -0.58 -2.11", "its_own_atoms'_wavenumbers_cm⁻¹": [353, 316, 177], "formation_energy_eV": {"r²SCAN": -3.37, "HSE06": -3.34, "DD-PBE0": -3.92, "HISS": -3.93, "HSE06, relaxed": -3.38}, "of_which_the_images'_correction_in_r²SCAN_eV": 0.15, "to_add_for_a_free_energy_eV": {"against": "1 bar of F₂", "100 °C": 0.32}}], "notes": ["At charge −1, this is the form into which it settled while its hops were searched, 0.11 eV under the first search's lowest in r²SCAN."], "note_on_the_runs": "A run of rough relaxations has up to four, with the time of all and the steps of the longest.", "run_times": ["rough r²SCAN relaxations of a search, in our DFT code, 14 runs (168 to 169 atoms): 86 to 2,973 s each on 4 vCPUs (AMD EPYC, Intel Xeon).", "relaxations with a learned potential, and not DFT (169 atoms): 6 s on one shared H100.", "r²SCAN relaxation and single point, in our DFT code, 3 runs (168 to 169 atoms): 263 to 689 s each on 8 vCPUs (AMD EPYC, Intel Xeon).", "single points in HSE06, DD-PBE0, HISS, with the search for lower states, in our DFT code, 2 runs (169 atoms): 49 to 52 s each on one H100.", "HSE06 relaxation and single point, in our DFT code, 2 runs (169 atoms): 23 to 25 s each on one H100.", "r²SCAN force constants by finite differences, in our DFT code, 3 runs (168 to 169 atoms): 307 to 527 s each on 8 vCPUs (AMD EPYC, Intel Xeon).", "the molecule F₂ in each method, with its modes, in our DFT code (2 atoms): 117 s on 8 vCPUs (AMD EPYC).", "rough r²SCAN relaxations of a search, in our DFT code (168 atoms): 80 s on 8 vCPUs (AMD EPYC).", "single points in HSE06, DD-PBE0, HISS, with the search for lower states, in our DFT code (168 atoms): 42 s on one H200.", "HSE06 relaxation and single point, in our DFT code (168 atoms): 24 s on one H200.", "single points in r²SCAN, HSE06, DD-PBE0, HISS, with the search for lower states, in our DFT code (168 atoms): 137 s on one H200.", "single points in HSE06, with the search for lower states, in our DFT code (168 atoms): 43 s on one H200."]}